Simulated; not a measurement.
{"formula": "Sc4Co2RhGa", "space_group": "R-3m", "property": "Bader charges", "method": {"name": "r²SCAN, with Bader's analysis of the density", "program": "our DFT code", "known_error": "In our tests on over 100 crystals, our DFT code's and VASP's mean charges of an element differed by 0.01 e in the median, and by about 0.3 e at most, in perchlorates, where our DFT code's match a calculation with all the electrons."}, "notes": ["A Bader charge is not an oxidation state: in a salt it's usually smaller, and in an alloy it also counts how the atoms share the space.", "Our own script averages the atoms' charges, and gives any maximum of the density on a bond between two like atoms of a non-metal or metalloid to those atoms.", "Electrons between the atoms, as in an electride, count as an atom's unless the density has a maximum there.", "The remaining notes are on the crystal's structure and ground state.", "r²SCAN puts the magnetic metals Cr, Fe and Co too low in energy beside many of their compounds, so one that has been made can seem unstable, most of all where that element is among its competing phases.", "r²SCAN can give a metal moments that are too large, or that the real one lacks, and can choose the wrong order."], "values": {"mean_charges_e": {"Sc": 1.49, "Co": -1.19, "Rh": -2.09, "Ga": -1.49}, "mean_basin_volumes_Å3": {"Sc": 10.9, "Co": 20.5, "Rh": 26.0, "Ga": 24.0}}, "structure": {"cell": {"a": 4.562, "c": 22.425}, "sites": [["Sc", "6c", 0, 0, 0.1215], ["Sc", "6c", 0, 0, 0.3725], ["Co", "6c", 0, 0, 0.2481], ["Rh", "3a", 0, 0, 0], ["Ga", "3b", 0, 0, 0.5]], "relaxed_in": "r²SCAN", "starting_structure": "a calculated one from the Alexandria database"}, "ground_state": {"method": "r²SCAN", "program": "our DFT code", "energy_above_hull_meV_per_atom": 17, "magnetic_order": "antiferromagnetic"}, "run_times": {"this_property": ["Our DFT code, r²SCAN single point with Bader charges (16 atoms, 432 k-points, spin-polarised): 59 s on 16 vCPUs (Intel Xeon)."]}}